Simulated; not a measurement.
{"series": "A free film of polar orthorhombic (Pmn2₁) HfO2 with (110) faces, 5 layers of cations thick, bare", "what_changes": "the strain", "about": "These values are gathered from the members' own records, and the series may have further members that aren't given here. A pair of members is compared in the methods that have both. The methods disagree on it if two put it in opposite orders, each by more than any stated margin, and it's otherwise too close to tell if one is within that margin. Signs are counted likewise. A percentage is null where the mean size is within the margin. Agreement between methods doesn't show that they're right.", "quantities": [{"quantity": "the mean surface energy of its two faces, in J/m²", "methods_and_checks": ["Single points, in VASP unless another code is named, on r²SCAN+rVV10 structures that the learned potential PET-MAD searched, at 0 K with static nuclei. One-shot HSE06 is HSE06's energy and levels on r²SCAN+rVV10's orbitals, without self-consistency. r²SCAN+rVV10's bare surface energies, as means over Wulff shapes, against 17 measured on oxides, nearly all by calorimetry on powders: 28% off on average (our mark is 25%), and 7 are too large in size; the changes between them are 79% off (mark 50%), and 37 of 49 go the right way. This missed our marks. The measurements disagree too: monoclinic ZrO2 has 3.45 J/m² by its heat of solution (Radha et al., 2009), and 1.93 by that of adsorbing water (Drazin and Castro, 2015). r²SCAN+rVV10's shifts of the outer atoms, against 18 from diffraction on TiO2, Al2O3, MgO and ZnO: 64% off on average (our mark is 40%), and 12 are too large in size; 16 of 18 have the right sign. This missed our marks. A search with twice the effort, from another seed, found a lower form, by over 0.02 J/m², in 0 of 40 bare films that keep their phase. The largest gain was 0.00 J/m², or 0% of their mean surface energy. The records give the forms so found, but a film with no such start may have missed as much."], "members": [{"member": "at -3% biaxial strain", "r²SCAN+rVV10": 1.458, "r²SCAN": 1.212, "PBEsol": 1.139, "LDA": 1.372, "one-shot HSE06": 1.095}, {"member": "at -1.5% biaxial strain", "r²SCAN+rVV10": 1.562, "r²SCAN": 1.312, "PBEsol": 1.239, "LDA": 1.485, "one-shot HSE06": 1.195}, {"member": "at its crystal's own lattice", "r²SCAN+rVV10": 1.659, "r²SCAN": 1.413, "PBEsol": 1.336, "LDA": 1.579, "one-shot HSE06": 1.291}, {"member": "at +1.5% biaxial strain", "r²SCAN+rVV10": 1.743, "r²SCAN": 1.493, "PBEsol": 1.405, "LDA": 1.649, "one-shot HSE06": 1.351}, {"member": "at +3% biaxial strain", "r²SCAN+rVV10": 1.757, "r²SCAN": 1.51, "PBEsol": 1.419, "LDA": 1.654, "one-shot HSE06": 1.364}, {"member": "with its lattice free", "note": "It has left its phase, as it was cut, and its middle fits the tetragonal (P4₂/nmc) crystal."}], "agreement": {"margin": 0.02, "all methods": {"on_each_member's_sign": {"agree": 5, "disagree": 0}, "on_each_pair's_order": {"agree": 9, "disagree": 0, "too_close_to_tell": 1}}, "r²SCAN against r²SCAN+rVV10": {"on_each_member's_sign": {"agree": 5, "disagree": 0}, "on_each_pair's_order": {"agree": 9, "disagree": 0, "too_close_to_tell": 1}, "mean_difference": -0.248, "mean_absolute_difference_as_percent_of_the_mean_size": 15.1, "mean_absolute_difference_in_changes_between_members_as_percent_of_their_mean_size": 1.5}, "PBEsol against r²SCAN+rVV10": {"on_each_member's_sign": {"agree": 5, "disagree": 0}, "on_each_pair's_order": {"agree": 9, "disagree": 0, "too_close_to_tell": 1}, "mean_difference": -0.328, "mean_absolute_difference_as_percent_of_the_mean_size": 20.1, "mean_absolute_difference_in_changes_between_members_as_percent_of_their_mean_size": 6.8}, "LDA against r²SCAN+rVV10": {"on_each_member's_sign": {"agree": 5, "disagree": 0}, "on_each_pair's_order": {"agree": 9, "disagree": 0, "too_close_to_tell": 1}, "mean_difference": -0.088, "mean_absolute_difference_as_percent_of_the_mean_size": 5.4, "mean_absolute_difference_in_changes_between_members_as_percent_of_their_mean_size": 8.5}, "one-shot HSE06 against r²SCAN+rVV10": {"on_each_member's_sign": {"agree": 5, "disagree": 0}, "on_each_pair's_order": {"agree": 9, "disagree": 0, "too_close_to_tell": 1}, "mean_difference": -0.377, "mean_absolute_difference_as_percent_of_the_mean_size": 23.0, "mean_absolute_difference_in_changes_between_members_as_percent_of_their_mean_size": 10.9}}}, {"quantity": "the film's energy over the compound's usual crystal, in meV per cation", "methods_and_checks": ["Single points, in VASP unless another code is named, on r²SCAN+rVV10 structures that the learned potential PET-MAD searched, at 0 K with static nuclei. One-shot HSE06 is HSE06's energy and levels on r²SCAN+rVV10's orbitals, without self-consistency. r²SCAN+rVV10's bare surface energies, as means over Wulff shapes, against 17 measured on oxides, nearly all by calorimetry on powders: 28% off on average (our mark is 25%), and 7 are too large in size; the changes between them are 79% off (mark 50%), and 37 of 49 go the right way. This missed our marks. The measurements disagree too: monoclinic ZrO2 has 3.45 J/m² by its heat of solution (Radha et al., 2009), and 1.93 by that of adsorbing water (Drazin and Castro, 2015). r²SCAN+rVV10's shifts of the outer atoms, against 18 from diffraction on TiO2, Al2O3, MgO and ZnO: 64% off on average (our mark is 40%), and 12 are too large in size; 16 of 18 have the right sign. This missed our marks. A search with twice the effort, from another seed, found a lower form, by over 0.02 J/m², in 0 of 40 bare films that keep their phase. The largest gain was 0.00 J/m², or 0% of their mean surface energy. The records give the forms so found, but a film with no such start may have missed as much."], "members": [{"member": "at -3% biaxial strain", "r²SCAN+rVV10": 572.1, "r²SCAN": 525.3, "PBEsol": 487.5, "LDA": 517.3, "one-shot HSE06": 495.9}, {"member": "at -1.5% biaxial strain", "r²SCAN+rVV10": 568.0, "r²SCAN": 516.6, "PBEsol": 481.8, "LDA": 522.4, "one-shot HSE06": 489.4}, {"member": "at its crystal's own lattice", "r²SCAN+rVV10": 593.0, "r²SCAN": 536.4, "PBEsol": 504.2, "LDA": 560.7, "one-shot HSE06": 512.1}, {"member": "at +1.5% biaxial strain", "r²SCAN+rVV10": 649.9, "r²SCAN": 585.4, "PBEsol": 552.3, "LDA": 628.0, "one-shot HSE06": 558.1}, {"member": "at +3% biaxial strain", "r²SCAN+rVV10": 719.1, "r²SCAN": 648.4, "PBEsol": 615.7, "LDA": 708.3, "one-shot HSE06": 622.5}, {"member": "with its lattice free", "note": "It has left its phase, as it was cut, and its middle fits the tetragonal (P4₂/nmc) crystal.", "r²SCAN+rVV10": 512.0, "r²SCAN": 473.8, "PBEsol": 435.1, "LDA": 455.3, "one-shot HSE06": 446.0}], "agreement": {"margin": 3.0, "all methods": {"on_each_member's_sign": {"agree": 6, "disagree": 0}, "on_each_pair's_order": {"agree": 14, "disagree": 1}}, "r²SCAN against r²SCAN+rVV10": {"on_each_member's_sign": {"agree": 6, "disagree": 0}, "on_each_pair's_order": {"agree": 15, "disagree": 0}, "mean_difference": -54.7, "mean_absolute_difference_as_percent_of_the_mean_size": 9.1, "mean_absolute_difference_in_changes_between_members_as_percent_of_their_mean_size": 17.0}, "PBEsol against r²SCAN+rVV10": {"on_each_member's_sign": {"agree": 6, "disagree": 0}, "on_each_pair's_order": {"agree": 15, "disagree": 0}, "mean_difference": -89.6, "mean_absolute_difference_as_percent_of_the_mean_size": 14.9, "mean_absolute_difference_in_changes_between_members_as_percent_of_their_mean_size": 13.4}, "LDA against r²SCAN+rVV10": {"on_each_member's_sign": {"agree": 6, "disagree": 0}, "on_each_pair's_order": {"agree": 14, "disagree": 1}, "mean_difference": -37.0, "mean_absolute_difference_as_percent_of_the_mean_size": 6.1, "mean_absolute_difference_in_changes_between_members_as_percent_of_their_mean_size": 26.2}, "one-shot HSE06 against r²SCAN+rVV10": {"on_each_member's_sign": {"agree": 6, "disagree": 0}, "on_each_pair's_order": {"agree": 15, "disagree": 0}, "mean_difference": -81.7, "mean_absolute_difference_as_percent_of_the_mean_size": 13.6, "mean_absolute_difference_in_changes_between_members_as_percent_of_their_mean_size": 15.5}}}, {"quantity": "the film's gap, in eV", "methods_and_checks": ["Single points, in VASP unless another code is named, on r²SCAN+rVV10 structures that the learned potential PET-MAD searched, at 0 K with static nuclei. One-shot HSE06 is HSE06's energy and levels on r²SCAN+rVV10's orbitals, without self-consistency. The crystals' ionisation energies in HSE06, one-shot or self-consistent, against 9 from photoemission on oxides and GaN: 7% off on average (our mark is 10%), and 3 are too large in size; the changes between them are 71% off (mark 50%), and 24 of 27 go the right way. This missed our marks. A search with twice the effort, from another seed, found a lower form, by over 0.02 J/m², in 0 of 40 bare films that keep their phase. The largest gain was 0.00 J/m², or 0% of their mean surface energy. The records give the forms so found, but a film with no such start may have missed as much. One-shot gaps are wider than self-consistent ones by 10% in TiO2, 32% in CeO2, and within 5% of them in our other compounds that had both."], "members": [{"member": "at -3% biaxial strain", "r²SCAN+rVV10": 4.45, "one-shot HSE06": 5.68}, {"member": "at -1.5% biaxial strain", "r²SCAN+rVV10": 4.17, "one-shot HSE06": 5.4}, {"member": "at its crystal's own lattice", "r²SCAN+rVV10": 4.04, "one-shot HSE06": 5.27}, {"member": "at +1.5% biaxial strain", "r²SCAN+rVV10": 4.05, "one-shot HSE06": 5.29}, {"member": "at +3% biaxial strain", "r²SCAN+rVV10": 3.91, "one-shot HSE06": 5.15}, {"member": "with its lattice free", "note": "It has left its phase, as it was cut, and its middle fits the tetragonal (P4₂/nmc) crystal.", "r²SCAN+rVV10": 4.89, "one-shot HSE06": 6.09}], "agreement": {"margin": 0.05, "one-shot HSE06 against r²SCAN+rVV10": {"on_each_member's_sign": {"agree": 6, "disagree": 0}, "on_each_pair's_order": {"agree": 14, "disagree": 0, "too_close_to_tell": 1}, "mean_difference": 1.23, "mean_absolute_difference_as_percent_of_the_mean_size": 28.9, "mean_absolute_difference_in_changes_between_members_as_percent_of_their_mean_size": 3.7}}}, {"quantity": "the crystal's ionisation energy through the film's faces, as their mean, in eV", "methods_and_checks": ["Single points, in VASP unless another code is named, on r²SCAN+rVV10 structures that the learned potential PET-MAD searched, at 0 K with static nuclei. One-shot HSE06 is HSE06's energy and levels on r²SCAN+rVV10's orbitals, without self-consistency. The crystals' ionisation energies in HSE06, one-shot or self-consistent, against 9 from photoemission on oxides and GaN: 7% off on average (our mark is 10%), and 3 are too large in size; the changes between them are 71% off (mark 50%), and 24 of 27 go the right way. This missed our marks. A search with twice the effort, from another seed, found a lower form, by over 0.02 J/m², in 0 of 40 bare films that keep their phase. The largest gain was 0.00 J/m², or 0% of their mean surface energy. The records give the forms so found, but a film with no such start may have missed as much. One-shot gaps are wider than self-consistent ones by 10% in TiO2, 32% in CeO2, and within 5% of them in our other compounds that had both."], "members": [{"member": "at -3% biaxial strain", "r²SCAN+rVV10": 7.52, "one-shot HSE06": 8.25}, {"member": "at -1.5% biaxial strain", "r²SCAN+rVV10": 7.32, "one-shot HSE06": 8.07}, {"member": "at its crystal's own lattice", "r²SCAN+rVV10": 7.18, "one-shot HSE06": 7.94}, {"member": "at +1.5% biaxial strain", "r²SCAN+rVV10": 7.36, "one-shot HSE06": 8.12}, {"member": "at +3% biaxial strain", "r²SCAN+rVV10": 7.25, "one-shot HSE06": 8.01}, {"member": "with its lattice free", "note": "It has left its phase, as it was cut, and its middle fits the tetragonal (P4₂/nmc) crystal."}], "agreement": {"margin": 0.05, "one-shot HSE06 against r²SCAN+rVV10": {"on_each_member's_sign": {"agree": 5, "disagree": 0}, "on_each_pair's_order": {"agree": 9, "disagree": 0, "too_close_to_tell": 1}, "mean_difference": 0.752, "mean_absolute_difference_as_percent_of_the_mean_size": 10.3, "mean_absolute_difference_in_changes_between_members_as_percent_of_their_mean_size": 8.9}}}, {"quantity": "the mean surface stress, in N/m", "methods_and_checks": ["Single points, in VASP unless another code is named, on r²SCAN+rVV10 structures that the learned potential PET-MAD searched, at 0 K with static nuclei. One-shot HSE06 is HSE06's energy and levels on r²SCAN+rVV10's orbitals, without self-consistency. It hasn't been checked against measurements. A search with twice the effort, from another seed, found a lower form, by over 0.02 J/m², in 0 of 40 bare films that keep their phase. The largest gain was 0.00 J/m², or 0% of their mean surface energy. The records give the forms so found, but a film with no such start may have missed as much."], "members": [{"member": "at -3% biaxial strain", "r²SCAN+rVV10": 4.55}, {"member": "at -1.5% biaxial strain", "r²SCAN+rVV10": 4.97}, {"member": "at its crystal's own lattice", "r²SCAN+rVV10": 4.77}, {"member": "at +1.5% biaxial strain", "r²SCAN+rVV10": 2.63}, {"member": "at +3% biaxial strain", "r²SCAN+rVV10": 1.85}]}, {"quantity": "the polar shift in the film's middle, as a percentage of the crystal's", "methods_and_checks": ["Single points, in VASP unless another code is named, on r²SCAN+rVV10 structures that the learned potential PET-MAD searched, at 0 K with static nuclei. One-shot HSE06 is HSE06's energy and levels on r²SCAN+rVV10's orbitals, without self-consistency. It hasn't been checked against measurements. A search with twice the effort, from another seed, found a lower form, by over 0.02 J/m², in 0 of 40 bare films that keep their phase. The largest gain was 0.00 J/m², or 0% of their mean surface energy. The records give the forms so found, but a film with no such start may have missed as much."], "members": [{"member": "at -3% biaxial strain", "r²SCAN+rVV10": 106.0}, {"member": "at -1.5% biaxial strain", "r²SCAN+rVV10": 102.0}, {"member": "at its crystal's own lattice", "r²SCAN+rVV10": 101.0}, {"member": "at +1.5% biaxial strain", "r²SCAN+rVV10": 102.0}, {"member": "at +3% biaxial strain", "r²SCAN+rVV10": 102.0}, {"member": "with its lattice free", "note": "It has left its phase, as it was cut, and its middle fits the tetragonal (P4₂/nmc) crystal."}]}]}